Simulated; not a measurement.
{"formula": "Rb2LiRhH6", "space_group": "P-3m1", "property": "band gap", "method": {"name": "HSE06, without phonons or spin–orbit coupling, but for the values that name the coupling", "program": "dft", "known_error": "In our tests on 13 compounds of Ru, Rh or Os without moments, to which it gave under 2.3 eV, HSE06's gap was always wider than the measured one, by 0.35 eV on average."}, "notes": ["If this gap lies between the filled and the empty d levels of Rh, excitations within that shell can absorb light far below it."], "structure": {"cell": {"a": 5.965, "c": 4.9}, "sites": [["Rb", "2d", "1/3", "2/3", 0.2599], ["Li", "1a", 0, 0, 0], ["Rh", "1b", 0, 0, 0.5], ["H", "6i", 0.1315, 0.8685, 0.6986]], "relaxed_in": "r²SCAN", "starting_structure": "a calculated one, made by putting other elements into a structure from the Materials Project or the Crystallography Open Database and relaxing it with the learned potential PET-OMat"}, "values": {"band_gap_eV": 4.68, "gap_type": "direct", "valence_top_at": "L", "conduction_bottom_at": "L", "least_direct_gap_eV": 4.68, "band_gap_with_spin_orbit_eV": 4.59}, "ground_state": {"method": "r²SCAN", "program": "dft", "energy_above_hull_meV_per_atom": 0, "band_gap_eV": 3.61, "magnetic_order": "none"}, "notes_on_the_results": {"notes": ["The gap with spin–orbit coupling is HSE06's, less the 0.09 eV that the coupling takes from the gap in r²SCAN on this structure."]}, "run_times": {"this_property": ["HSE06 single point (10 atoms, 48 k-points): 7 s on 16 vCPUs (AMD EPYC).", "r²SCAN+SOC single point with band energies (10 atoms, 80 k-points, with a search for the band edges over many further k-points): 5 s on 16 vCPUs (AMD EPYC).", "Together these used 3.2 vCPU-minutes.", "Of these, the runs added for a study of the band edges with spin–orbit coupling (methods run: r²SCAN+SOC) used 80 vCPU-seconds.", "A calculation may also rest on runs that weren't added for it."]}}